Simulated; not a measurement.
{"formula": "YMgAg4Al2", "space_group": "R-3m", "property": "optical response and colour of a metal", "method": {"name": "r²SCAN", "program": "dft", "known_error": "In our tests on 21 metals, its reflectance near 633 nm missed the measured one by 4 percentage points in the median, but by 19 to 28 in copper, TiN and AuAl₂, and in an earlier test by 38 in VN."}, "notes": ["The spectrum is that of independent particles, without local fields or spin–orbit coupling. The free electrons' damping isn't calculated, but taken as 0.1 eV. The transitions between bands are smeared by 0.1 eV, and their lifetimes, which would smooth peaks and dips, are left out.", "A reflectance is a flat surface's at normal incidence, and the colour is that of its mirror reflection in daylight. They and ε are means over polarisations. The film is free-standing and has that mean ε, and the sunlight is AM1.5G. The sphere is far smaller than the wavelength, and a value for a range is a mean over photon energy. The dip is the lowest clear local minimum from 390 to 750 nm, and its place is only rough.", "r²SCAN puts the filled d bands of Ag too high, so any transitions from them begin too low, in a true metal by some tenths of an eV.", "The lowest plasmon is taken as the first energy at which ε₁ rises through zero with an ε₂ under 2, or under 5 if that zero is sharp. The strongest peak of energy loss can lie far higher. Over 8 eV ε₁ often grazes zero, so the plasmon can be many eV wide, and another zero could have counted. Its energy hasn't been tested against measurement."], "structure": {"cell": {"a": 4.548, "c": 24.978}, "sites": [["Y", "3a", 0, 0, 0], ["Mg", "3b", 0, 0, 0.5], ["Ag", "6c", 0, 0, 0.1283], ["Ag", "6c", 0, 0, 0.3941], ["Al", "6c", 0, 0, 0.2476]], "relaxed_in": "r²SCAN", "starting_structure": "a calculated one from the Alexandria database"}, "values": {"unscreened_plasma_energy_of_free_electrons_eV": 5.92, "polarisation_of_plasmon_and_onset": "none, as they are those of the mean ε", "lowest_plasmon_eV": 11.63, "interband_onset_eV": null, "reflectance_percent": {"450 nm": 50, "550 nm": 48, "633 nm": 67, "650 nm": 70}, "permittivity_at_633_nm": {"ε1": -9.3, "ε2": 10}, "dip_in_reflectance": {"wavelength_nm": 520, "reflectance_percent": 47}, "interband_ε2": {"0.5 eV": 69, "0.75 eV": 33, "1 eV": 24, "1.25 eV": 20, "1.5 eV": 19, "2 eV": 9.2, "3 eV": 14, "5 eV": 4.7}, "plasmonic_quality_−ε1/ε2_at_633_nm": 0.92, "colour_CIELAB": {"L*": 77, "a*": 10, "b*": 2, "C*": 10}, "sunlight_absorbed_by_an_opaque_piece_percent": 32, "daylight_through_a_10_nm_film_percent": 39, "width_of_hyperbolic_range_eV": 0.0, "absorption_of_a_small_sphere_in_water_um2_per_um3": {"400 to 700 nm": 21, "700 to 1350 nm": 4.3}, "mean_interband_ε2_from_800_to_2500_nm": 30}, "ground_state": {"method": "r²SCAN", "program": "dft", "energy_above_hull_meV_per_atom": 87, "magnetic_order": "none"}, "notes_on_the_results": {"notes": ["The mean ε₁ first rises through zero at 2.71 eV, but with an ε₂ of 11 that is too damped to count as a plasmon. The lowest zero that is sharp, or has little loss, is the plasmon at 11.63 eV.", "Up to 8 eV, the mean ε₂ of the transitions between bands has a local peak of 14 at 3.2 eV. It is already over 1 at 0.3 eV, the lowest energy that is looked at, so no onset is given. A clear window, in which it stays under 1 just above the plasmon, is looked for only where the plasmon lies under 5 eV.", "At 633 nm, depending on the polarisation, it reflects 65% across c and 70% along c, a contrast of 5 points.", "Between 0.5 and 5 eV, a small sphere of it in water absorbs with its most prominent peak at 2.06 eV, where its cross-section for each volume is 27 μm² per μm³ and ε is −3.7 + 6.3i for the polarisation that absorbs most. By 5 eV that cross-section has risen further, to 114. The sphere's plasmon needs ε₁ near −3.5 and a small ε₂.", "From 2.28 eV to 3.04 eV, ε₁ is negative for one polarisation and positive for another. But to count as hyperbolic it has to be larger in size than ε₂ in both, and no such range is 0.05 eV wide. Within that stretch it comes nearest at 2.68 eV, where ε is 3.6 + 12i across c and −8.2 + 8.5i along c."]}, "run_times": {"this_property": ["r²SCAN single point with independent-particle optics (8 atoms, 400 k-points, 102 bands, k·p interpolation between the k-points): 33 s on 4 vCPUs (AMD EPYC)."]}}